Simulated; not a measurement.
{"series": "On the fivefold site of the (01-12) face of a trifluoride of corner-sharing octahedra, a metal atom takes 3 Br in exchange for the surface's halide", "what_changes": "the compound", "about": "These values are gathered from the members' own records, and the series may have further members that aren't given here. A pair of members is compared in the methods that have both. The methods disagree on it if two put it in opposite orders, each by more than any stated margin, and it's otherwise too close to tell if one is within that margin. Signs are counted likewise. A percentage is null where the mean size is within the margin. Agreement between methods doesn't show that they're right.", "quantities": [{"quantity": "the energy to take up the last ligand from its acid, in eV", "methods_and_checks": ["A model of a step in thermal atomic layer etching. Materials and reagents are varied systematically, so this pair needn't be a known or workable etch. Each value is the energy of its equation's right side less the left, so a large positive one is a very unfavourable step. What isn't in square brackets is a gas. Each gas is the one written molecule, though some would condense or form dimers, as those of Al and Ga do strongly. Plane-wave PAW DFT, with no zero-point terms. Learned potentials proposed the structures, r²SCAN+rVV10 converged them, and any other method is a single point on those. RPBE has no dispersion term, so can put a state that dispersion binds, as it does a large adsorbed molecule, far too high. This sort missed our check against the temperatures at which chlorosilanes and TiCl₄ begin to etch fluoride powders, which tests only an order. Over 17 cases, the energy of an atom's whole removal from one flat face in r²SCAN+rVV10 put 28 of 38 like pairs (74%) in the measured order, where the mark was 75% and chance gives 50%. Those cases rest on seven slabs, and no other ligand or sort of surface was tested. With two or more ligands on the atom, one search alone can miss a far lower form. "], "members": [{"member": "AlF₃", "note": "[Al with 2 Br] + HBr → [Al with 3 Br] + HF. With 3 Br, the Al atom has moved 2.8 Å from its site, and is already partly removed. By a learned potential, the surface with 3 Br on its Al atom and 3 F fewer is metastable by about 1.9 eV.", "r²SCAN+rVV10": 1.92, "HSE06-D3(BJ)": 1.49, "rev-vdW-DF2": 1.55, "RPBE": 0.71, "ωB97M-V": 1.82}, {"member": "GaF₃", "note": "[Ga with 2 Br] + HBr → [Ga with 3 Br] + HF. With 3 Br, the Ga atom has moved 3.5 Å from its site, and is already partly removed. By a learned potential, the surface with 3 Br on its Ga atom and 3 F fewer is metastable by about 1.6 eV.", "r²SCAN+rVV10": 0.77, "HSE06-D3(BJ)": 0.4, "rev-vdW-DF2": 0.42, "RPBE": -0.27, "ωB97M-V": 0.69}], "agreement": {"margin": 0.03, "all methods but RPBE": {"on_each_member's_sign": {"agree": 2, "disagree": 0}, "on_each_pair's_order": {"agree": 1, "disagree": 0}}, "all methods": {"on_each_member's_sign": {"agree": 1, "disagree": 1}, "on_each_pair's_order": {"agree": 1, "disagree": 0}}, "HSE06-D3(BJ) against r²SCAN+rVV10": {"on_each_member's_sign": {"agree": 2, "disagree": 0}, "on_each_pair's_order": {"agree": 1, "disagree": 0}, "mean_difference": -0.4, "mean_absolute_difference_as_percent_of_the_mean_size": 29.7, "mean_absolute_difference_in_changes_between_members_as_percent_of_their_mean_size": 5.2}, "rev-vdW-DF2 against r²SCAN+rVV10": {"on_each_member's_sign": {"agree": 2, "disagree": 0}, "on_each_pair's_order": {"agree": 1, "disagree": 0}, "mean_difference": -0.36, "mean_absolute_difference_as_percent_of_the_mean_size": 26.8, "mean_absolute_difference_in_changes_between_members_as_percent_of_their_mean_size": 1.7}, "ωB97M-V against r²SCAN+rVV10": {"on_each_member's_sign": {"agree": 2, "disagree": 0}, "on_each_pair's_order": {"agree": 1, "disagree": 0}, "mean_difference": -0.09, "mean_absolute_difference_as_percent_of_the_mean_size": 6.7, "mean_absolute_difference_in_changes_between_members_as_percent_of_their_mean_size": 1.7}, "RPBE against r²SCAN+rVV10": {"on_each_member's_sign": {"agree": 1, "disagree": 1}, "on_each_pair's_order": {"agree": 1, "disagree": 0}, "mean_difference": -1.12, "mean_absolute_difference_as_percent_of_the_mean_size": 83.6, "mean_absolute_difference_in_changes_between_members_as_percent_of_their_mean_size": 14.8}}}, {"quantity": "the energy for the atom to leave with its ligands, in eV", "methods_and_checks": ["A model of a step in thermal atomic layer etching. Materials and reagents are varied systematically, so this pair needn't be a known or workable etch. Each value is the energy of its equation's right side less the left, so a large positive one is a very unfavourable step. What isn't in square brackets is a gas. Each gas is the one written molecule, though some would condense or form dimers, as those of Al and Ga do strongly. Plane-wave PAW DFT, with no zero-point terms. Learned potentials proposed the structures, r²SCAN+rVV10 converged them, and any other method is a single point on those. RPBE has no dispersion term, so can put a state that dispersion binds, as it does a large adsorbed molecule, far too high. This sort missed our check against the temperatures at which chlorosilanes and TiCl₄ begin to etch fluoride powders, which tests only an order. Over 17 cases, the energy of an atom's whole removal from one flat face in r²SCAN+rVV10 put 28 of 38 like pairs (74%) in the measured order, where the mark was 75% and chance gives 50%. Those cases rest on seven slabs, and no other ligand or sort of surface was tested. With two or more ligands on the atom, one search alone can miss a far lower form. "], "members": [{"member": "AlF₃", "note": "[Al with 3 Br] → [vacancy] + AlBr₃. With 3 Br, the Al atom has moved 2.8 Å from its site, and is already partly removed. By a learned potential, the surface with 3 Br on its Al atom and 3 F fewer is metastable by about 1.9 eV. In r²SCAN+rVV10 the vacancy can heal by 0.7 eV.", "r²SCAN+rVV10": 2.82, "HSE06-D3(BJ)": 2.71, "rev-vdW-DF2": 2.32, "RPBE": 0.97, "ωB97M-V": 2.78}, {"member": "GaF₃", "note": "[Ga with 3 Br] → [vacancy] + GaBr₃. With 3 Br, the Ga atom has moved 3.5 Å from its site, and is already partly removed. By a learned potential, the surface with 3 Br on its Ga atom and 3 F fewer is metastable by about 1.6 eV. In r²SCAN+rVV10 the vacancy can heal by 1.1 eV.", "r²SCAN+rVV10": 2.5, "HSE06-D3(BJ)": 2.22, "rev-vdW-DF2": 1.9, "RPBE": 0.46, "ωB97M-V": 2.36}], "agreement": {"margin": 0.03, "all methods but RPBE": {"on_each_member's_sign": {"agree": 2, "disagree": 0}, "on_each_pair's_order": {"agree": 1, "disagree": 0}}, "all methods": {"on_each_member's_sign": {"agree": 2, "disagree": 0}, "on_each_pair's_order": {"agree": 1, "disagree": 0}}, "HSE06-D3(BJ) against r²SCAN+rVV10": {"on_each_member's_sign": {"agree": 2, "disagree": 0}, "on_each_pair's_order": {"agree": 1, "disagree": 0}, "mean_difference": -0.195, "mean_absolute_difference_as_percent_of_the_mean_size": 7.3, "mean_absolute_difference_in_changes_between_members_as_percent_of_their_mean_size": 53.1}, "rev-vdW-DF2 against r²SCAN+rVV10": {"on_each_member's_sign": {"agree": 2, "disagree": 0}, "on_each_pair's_order": {"agree": 1, "disagree": 0}, "mean_difference": -0.55, "mean_absolute_difference_as_percent_of_the_mean_size": 20.7, "mean_absolute_difference_in_changes_between_members_as_percent_of_their_mean_size": 31.3}, "ωB97M-V against r²SCAN+rVV10": {"on_each_member's_sign": {"agree": 2, "disagree": 0}, "on_each_pair's_order": {"agree": 1, "disagree": 0}, "mean_difference": -0.09, "mean_absolute_difference_as_percent_of_the_mean_size": 3.4, "mean_absolute_difference_in_changes_between_members_as_percent_of_their_mean_size": 31.3}, "RPBE against r²SCAN+rVV10": {"on_each_member's_sign": {"agree": 2, "disagree": 0}, "on_each_pair's_order": {"agree": 1, "disagree": 0}, "mean_difference": -1.94, "mean_absolute_difference_as_percent_of_the_mean_size": 73.1, "mean_absolute_difference_in_changes_between_members_as_percent_of_their_mean_size": 59.4}}}, {"quantity": "the energy of the whole removal from this site, in eV", "methods_and_checks": ["A model of a step in thermal atomic layer etching. Materials and reagents are varied systematically, so this pair needn't be a known or workable etch. Each value is the energy of its equation's right side less the left, so a large positive one is a very unfavourable step. What isn't in square brackets is a gas. Each gas is the one written molecule, though some would condense or form dimers, as those of Al and Ga do strongly. Plane-wave PAW DFT, with no zero-point terms. Learned potentials proposed the structures, r²SCAN+rVV10 converged them, and any other method is a single point on those. RPBE has no dispersion term, so can put a state that dispersion binds, as it does a large adsorbed molecule, far too high. This sort missed our check against the temperatures at which chlorosilanes and TiCl₄ begin to etch fluoride powders, which tests only an order. Over 17 cases, the energy of an atom's whole removal from one flat face in r²SCAN+rVV10 put 28 of 38 like pairs (74%) in the measured order, where the mark was 75% and chance gives 50%. Those cases rest on seven slabs, and no other ligand or sort of surface was tested. With two or more ligands on the atom, one search alone can miss a far lower form. "], "members": [{"member": "AlF₃", "note": "[surface] + 3 HBr → [vacancy] + AlBr₃ + 3 HF. In r²SCAN+rVV10 the vacancy can heal by 0.7 eV.", "r²SCAN+rVV10": 6.36, "HSE06-D3(BJ)": 5.62, "rev-vdW-DF2": 5.49, "RPBE": 3.83, "ωB97M-V": 6.12}, {"member": "GaF₃", "note": "[surface] + 3 HBr → [vacancy] + GaBr₃ + 3 HF. In r²SCAN+rVV10 the vacancy can heal by 1.1 eV.", "r²SCAN+rVV10": 3.19, "HSE06-D3(BJ)": 2.42, "rev-vdW-DF2": 2.21, "RPBE": 0.77, "ωB97M-V": 2.96}], "agreement": {"margin": 0.03, "all methods but RPBE": {"on_each_member's_sign": {"agree": 2, "disagree": 0}, "on_each_pair's_order": {"agree": 1, "disagree": 0}}, "all methods": {"on_each_member's_sign": {"agree": 2, "disagree": 0}, "on_each_pair's_order": {"agree": 1, "disagree": 0}}, "HSE06-D3(BJ) against r²SCAN+rVV10": {"on_each_member's_sign": {"agree": 2, "disagree": 0}, "on_each_pair's_order": {"agree": 1, "disagree": 0}, "mean_difference": -0.755, "mean_absolute_difference_as_percent_of_the_mean_size": 15.8, "mean_absolute_difference_in_changes_between_members_as_percent_of_their_mean_size": 0.9}, "rev-vdW-DF2 against r²SCAN+rVV10": {"on_each_member's_sign": {"agree": 2, "disagree": 0}, "on_each_pair's_order": {"agree": 1, "disagree": 0}, "mean_difference": -0.925, "mean_absolute_difference_as_percent_of_the_mean_size": 19.4, "mean_absolute_difference_in_changes_between_members_as_percent_of_their_mean_size": 3.5}, "ωB97M-V against r²SCAN+rVV10": {"on_each_member's_sign": {"agree": 2, "disagree": 0}, "on_each_pair's_order": {"agree": 1, "disagree": 0}, "mean_difference": -0.235, "mean_absolute_difference_as_percent_of_the_mean_size": 4.9, "mean_absolute_difference_in_changes_between_members_as_percent_of_their_mean_size": 0.3}, "RPBE against r²SCAN+rVV10": {"on_each_member's_sign": {"agree": 2, "disagree": 0}, "on_each_pair's_order": {"agree": 1, "disagree": 0}, "mean_difference": -2.48, "mean_absolute_difference_as_percent_of_the_mean_size": 51.8, "mean_absolute_difference_in_changes_between_members_as_percent_of_their_mean_size": 3.5}}}, {"quantity": "the energy of the whole removal from the bulk crystal, in eV", "methods_and_checks": ["A model of a step in thermal atomic layer etching. Materials and reagents are varied systematically, so this pair needn't be a known or workable etch. Each value is the energy of its equation's right side less the left, so a large positive one is a very unfavourable step. What isn't in square brackets is a gas. Each gas is the one written molecule, though some would condense or form dimers, as those of Al and Ga do strongly. Plane-wave PAW DFT, with no zero-point terms. Learned potentials proposed the structures, r²SCAN+rVV10 converged them, and any other method is a single point on those. RPBE has no dispersion term, so can put a state that dispersion binds, as it does a large adsorbed molecule, far too high. This sort missed our check against the temperatures at which chlorosilanes and TiCl₄ begin to etch fluoride powders, which tests only an order. Over 17 cases, the energy of an atom's whole removal from one flat face in r²SCAN+rVV10 put 28 of 38 like pairs (74%) in the measured order, where the mark was 75% and chance gives 50%. Those cases rest on seven slabs, and no other ligand or sort of surface was tested. With two or more ligands on the atom, one search alone can miss a far lower form. "], "members": [{"member": "AlF₃", "note": "[Al's share of the crystal] + 3 HBr → AlBr₃ + 3 HF.", "r²SCAN+rVV10": 4.1, "HSE06-D3(BJ)": 3.52, "rev-vdW-DF2": 3.56, "RPBE": 2.4, "ωB97M-V": 3.91}, {"member": "GaF₃", "note": "[Ga's share of the crystal] + 3 HBr → GaBr₃ + 3 HF.", "r²SCAN+rVV10": 1.36, "HSE06-D3(BJ)": 0.72, "rev-vdW-DF2": 0.69, "RPBE": -0.37, "ωB97M-V": 1.16}], "agreement": {"margin": 0.03, "all methods but RPBE": {"on_each_member's_sign": {"agree": 2, "disagree": 0}, "on_each_pair's_order": {"agree": 1, "disagree": 0}}, "all methods": {"on_each_member's_sign": {"agree": 1, "disagree": 1}, "on_each_pair's_order": {"agree": 1, "disagree": 0}}, "HSE06-D3(BJ) against r²SCAN+rVV10": {"on_each_member's_sign": {"agree": 2, "disagree": 0}, "on_each_pair's_order": {"agree": 1, "disagree": 0}, "mean_difference": -0.61, "mean_absolute_difference_as_percent_of_the_mean_size": 22.3, "mean_absolute_difference_in_changes_between_members_as_percent_of_their_mean_size": 2.2}, "rev-vdW-DF2 against r²SCAN+rVV10": {"on_each_member's_sign": {"agree": 2, "disagree": 0}, "on_each_pair's_order": {"agree": 1, "disagree": 0}, "mean_difference": -0.605, "mean_absolute_difference_as_percent_of_the_mean_size": 22.2, "mean_absolute_difference_in_changes_between_members_as_percent_of_their_mean_size": 4.7}, "ωB97M-V against r²SCAN+rVV10": {"on_each_member's_sign": {"agree": 2, "disagree": 0}, "on_each_pair's_order": {"agree": 1, "disagree": 0}, "mean_difference": -0.195, "mean_absolute_difference_as_percent_of_the_mean_size": 7.1, "mean_absolute_difference_in_changes_between_members_as_percent_of_their_mean_size": 0.4}, "RPBE against r²SCAN+rVV10": {"on_each_member's_sign": {"agree": 1, "disagree": 1}, "on_each_pair's_order": {"agree": 1, "disagree": 0}, "mean_difference": -1.71, "mean_absolute_difference_as_percent_of_the_mean_size": 62.8, "mean_absolute_difference_in_changes_between_members_as_percent_of_their_mean_size": 1.1}}}, {"quantity": "the energy to take up the last ligand from another reagent, in eV", "methods_and_checks": ["A model of a step in thermal atomic layer etching. Materials and reagents are varied systematically, so this pair needn't be a known or workable etch. Each value is the energy of its equation's right side less the left, so a large positive one is a very unfavourable step. What isn't in square brackets is a gas. Each gas is the one written molecule, though some would condense or form dimers, as those of Al and Ga do strongly. Plane-wave PAW DFT, with no zero-point terms. Learned potentials proposed the structures, r²SCAN+rVV10 converged them, and any other method is a single point on those. RPBE has no dispersion term, so can put a state that dispersion binds, as it does a large adsorbed molecule, far too high. This sort missed our check against the temperatures at which chlorosilanes and TiCl₄ begin to etch fluoride powders, which tests only an order. Over 17 cases, the energy of an atom's whole removal from one flat face in r²SCAN+rVV10 put 28 of 38 like pairs (74%) in the measured order, where the mark was 75% and chance gives 50%. Those cases rest on seven slabs, and no other ligand or sort of surface was tested. With two or more ligands on the atom, one search alone can miss a far lower form. "], "members": [{"member": "AlF₃", "note": "[Al with 2 Br] + SiBr₄ → [Al with 3 Br] + SiFBr₃. With 3 Br, the Al atom has moved 2.8 Å from its site, and is already partly removed. By a learned potential, the surface with 3 Br on its Al atom and 3 F fewer is metastable by about 1.9 eV.", "r²SCAN+rVV10": 1.37, "HSE06-D3(BJ)": 1.09, "rev-vdW-DF2": 1.06, "RPBE": 0.25, "ωB97M-V": 1.29}, {"member": "GaF₃", "note": "[Ga with 2 Br] + SiBr₄ → [Ga with 3 Br] + SiFBr₃. With 3 Br, the Ga atom has moved 3.5 Å from its site, and is already partly removed. By a learned potential, the surface with 3 Br on its Ga atom and 3 F fewer is metastable by about 1.6 eV.", "r²SCAN+rVV10": 0.22, "HSE06-D3(BJ)": -0.01, "rev-vdW-DF2": -0.06, "RPBE": -0.72, "ωB97M-V": 0.15}], "agreement": {"margin": 0.03, "all methods but RPBE": {"on_each_member's_sign": {"agree": 1, "disagree": 1}, "on_each_pair's_order": {"agree": 1, "disagree": 0}}, "all methods": {"on_each_member's_sign": {"agree": 1, "disagree": 1}, "on_each_pair's_order": {"agree": 1, "disagree": 0}}, "HSE06-D3(BJ) against r²SCAN+rVV10": {"on_each_member's_sign": {"agree": 1, "disagree": 0, "too_close_to_tell": 1}, "on_each_pair's_order": {"agree": 1, "disagree": 0}, "mean_difference": -0.255, "mean_absolute_difference_as_percent_of_the_mean_size": 32.1, "mean_absolute_difference_in_changes_between_members_as_percent_of_their_mean_size": 4.3}, "rev-vdW-DF2 against r²SCAN+rVV10": {"on_each_member's_sign": {"agree": 1, "disagree": 1}, "on_each_pair's_order": {"agree": 1, "disagree": 0}, "mean_difference": -0.295, "mean_absolute_difference_as_percent_of_the_mean_size": 37.1, "mean_absolute_difference_in_changes_between_members_as_percent_of_their_mean_size": 2.6}, "ωB97M-V against r²SCAN+rVV10": {"on_each_member's_sign": {"agree": 2, "disagree": 0}, "on_each_pair's_order": {"agree": 1, "disagree": 0}, "mean_difference": -0.075, "mean_absolute_difference_as_percent_of_the_mean_size": 9.4, "mean_absolute_difference_in_changes_between_members_as_percent_of_their_mean_size": 0.9}, "RPBE against r²SCAN+rVV10": {"on_each_member's_sign": {"agree": 1, "disagree": 1}, "on_each_pair's_order": {"agree": 1, "disagree": 0}, "mean_difference": -1.03, "mean_absolute_difference_as_percent_of_the_mean_size": 129.6, "mean_absolute_difference_in_changes_between_members_as_percent_of_their_mean_size": 15.7}}}, {"quantity": "the energy of the whole removal from this site by that reagent, in eV", "methods_and_checks": ["A model of a step in thermal atomic layer etching. Materials and reagents are varied systematically, so this pair needn't be a known or workable etch. Each value is the energy of its equation's right side less the left, so a large positive one is a very unfavourable step. What isn't in square brackets is a gas. Each gas is the one written molecule, though some would condense or form dimers, as those of Al and Ga do strongly. Plane-wave PAW DFT, with no zero-point terms. Learned potentials proposed the structures, r²SCAN+rVV10 converged them, and any other method is a single point on those. RPBE has no dispersion term, so can put a state that dispersion binds, as it does a large adsorbed molecule, far too high. This sort missed our check against the temperatures at which chlorosilanes and TiCl₄ begin to etch fluoride powders, which tests only an order. Over 17 cases, the energy of an atom's whole removal from one flat face in r²SCAN+rVV10 put 28 of 38 like pairs (74%) in the measured order, where the mark was 75% and chance gives 50%. Those cases rest on seven slabs, and no other ligand or sort of surface was tested. With two or more ligands on the atom, one search alone can miss a far lower form. "], "members": [{"member": "AlF₃", "note": "[surface] + 3 SiBr₄ → [vacancy] + AlBr₃ + 3 SiFBr₃. In r²SCAN+rVV10 the vacancy can heal by 0.7 eV.", "r²SCAN+rVV10": 4.72, "HSE06-D3(BJ)": 4.41, "rev-vdW-DF2": 4.05, "RPBE": 2.46, "ωB97M-V": 4.51}, {"member": "GaF₃", "note": "[surface] + 3 SiBr₄ → [vacancy] + GaBr₃ + 3 SiFBr₃. In r²SCAN+rVV10 the vacancy can heal by 1.1 eV.", "r²SCAN+rVV10": 1.55, "HSE06-D3(BJ)": 1.2, "rev-vdW-DF2": 0.76, "RPBE": -0.6, "ωB97M-V": 1.35}], "agreement": {"margin": 0.03, "all methods but RPBE": {"on_each_member's_sign": {"agree": 2, "disagree": 0}, "on_each_pair's_order": {"agree": 1, "disagree": 0}}, "all methods": {"on_each_member's_sign": {"agree": 1, "disagree": 1}, "on_each_pair's_order": {"agree": 1, "disagree": 0}}, "HSE06-D3(BJ) against r²SCAN+rVV10": {"on_each_member's_sign": {"agree": 2, "disagree": 0}, "on_each_pair's_order": {"agree": 1, "disagree": 0}, "mean_difference": -0.33, "mean_absolute_difference_as_percent_of_the_mean_size": 10.5, "mean_absolute_difference_in_changes_between_members_as_percent_of_their_mean_size": 1.3}, "rev-vdW-DF2 against r²SCAN+rVV10": {"on_each_member's_sign": {"agree": 2, "disagree": 0}, "on_each_pair's_order": {"agree": 1, "disagree": 0}, "mean_difference": -0.73, "mean_absolute_difference_as_percent_of_the_mean_size": 23.3, "mean_absolute_difference_in_changes_between_members_as_percent_of_their_mean_size": 3.8}, "ωB97M-V against r²SCAN+rVV10": {"on_each_member's_sign": {"agree": 2, "disagree": 0}, "on_each_pair's_order": {"agree": 1, "disagree": 0}, "mean_difference": -0.205, "mean_absolute_difference_as_percent_of_the_mean_size": 6.5, "mean_absolute_difference_in_changes_between_members_as_percent_of_their_mean_size": 0.3}, "RPBE against r²SCAN+rVV10": {"on_each_member's_sign": {"agree": 1, "disagree": 1}, "on_each_pair's_order": {"agree": 1, "disagree": 0}, "mean_difference": -2.21, "mean_absolute_difference_as_percent_of_the_mean_size": 70.3, "mean_absolute_difference_in_changes_between_members_as_percent_of_their_mean_size": 3.5}}}]}